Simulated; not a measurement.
{"formula": "Ca2LaRuO6", "space_group": "P2_1/c", "property": "electric field gradients and quadrupole couplings", "method": {"name": "r²SCAN", "program": "dft", "known_error": "In our tests on 74 crystals, none a known magnet or with a U, 83 quadrupole couplings lay typically 10% from the measured ones, but small ones can be far off, and in four salts with nearly degenerate d orbitals Fe's Mössbauer splittings were mostly 1.6 to 3 times too large."}, "notes": ["The gradients are for atoms at rest. Vzz is the tensor's principal value of largest size. A coupling is the size of eQVzz/h, for the isotope's tabulated quadrupole moment Q (Stone, IAEA, INDC(NDS)-0833, 2021). A site's number counts its element's sites in the structure's order.", "The gradients are those of the magnetic state, whose order, uneven filling of the orbitals or slight distortion can give a site a gradient or an asymmetry that the structure's symmetry forbids. Where it makes a site's atoms differ, the largest is given. An NQR line leaves out the hyperfine field of that order, which would split it.", "The remaining notes are on the crystal's structure and ground state.", "r²SCAN can choose the wrong magnetic order, or give one to a crystal that really has none."], "caution": "Some of these results are doubtful; see the notes after them.", "structure": {"cell": {"a": 5.597, "b": 5.959, "c": 9.906, "beta": 124.62}, "sites": [["Ca", "4e", 0.2504, 0.0525, 0.736], ["La", "2a", 0, 0, 0], ["Ru", "2d", 0.5, 0, 0.5], ["O", "4e", 0.1571, 0.0733, 0.2791], ["O", "4e", 0.2567, 0.6701, 0.0454], ["O", "4e", 0.4196, 0.228, 0.0834]], "relaxed_in": "r²SCAN", "starting_structure": "a guess, made by putting other elements into a known structure and scaling its cell"}, "values": {"sites": {"Ca": {"Vzz_1e21_V_per_m2": -3.14, "asymmetry": 0.86, "isotope": "43Ca", "quadrupole_coupling_size_MHz": 3.1, "highest_NQR_line_MHz": 0.611}, "La": {"Vzz_1e21_V_per_m2": -14.3, "asymmetry": 0.59, "Vzz_axis": "at 37° to its shortest bond (to O)", "isotope": "139La", "quadrupole_coupling_size_MHz": 71.0, "highest_NQR_line_MHz": 14.7}, "Ru": {"Vzz_1e21_V_per_m2": -2.65, "asymmetry": 0.7, "isotope": "101Ru", "quadrupole_coupling_size_MHz": 29.5, "highest_NQR_line_MHz": 8.21}, "O1": {"Vzz_1e21_V_per_m2": 6.34, "asymmetry": 0.13, "isotope": "17O", "quadrupole_coupling_size_MHz": 3.92, "highest_NQR_line_MHz": 1.17}, "O2": {"Vzz_1e21_V_per_m2": 5.03, "asymmetry": 0.52, "isotope": "17O", "quadrupole_coupling_size_MHz": 3.12, "highest_NQR_line_MHz": 0.892}, "O3": {"Vzz_1e21_V_per_m2": 6.27, "asymmetry": 0.42, "isotope": "17O", "quadrupole_coupling_size_MHz": 3.88, "highest_NQR_line_MHz": 1.13}}}, "ground_state": {"method": "r²SCAN", "program": "dft", "energy_above_hull_meV_per_atom": 83, "magnetic_order": "antiferromagnetic"}, "notes_on_the_results": {"notes": ["Where the asymmetry is near 1, Vzz's sign and axis say little.", "The remaining notes are on the crystal's structure and ground state.", "The crystal lies 83 meV per atom above another structure of this formula, one from the Materials Project in space group Pc.", "Without a U, the gap in r²SCAN of a compound with moments on an open d shell can be several times too narrow.", "The ground state leaves out spin–orbit coupling, which is strong on Ru, and can change or remove the moments, and with them the order and any gap."]}, "run_times": {"this_property": ["r²SCAN single point with electric field gradients (40 atoms, 80 k-points, spin-polarised): 91 s on 16 vCPUs (Intel Xeon)."]}}